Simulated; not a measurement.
{"formula": "DyTmCu2O4", "space_group": "P-3m1", "property": "relaxed structure and formation energy", "method": {"name": "r²SCAN", "program": "our DFT code", "known_error": "On compounds of trivalent lanthanides with 4f in the core in our tests, it missed measured volumes by 1.5% and five formation enthalpies by 0.1 eV per atom on average. Its competing phases and elements may have used any of our builds. Put on one zero, their energies agreed within 0.13 meV per atom in nine of ten, but about one magnetic run in fifty ended in another state."}, "notes": ["A learned potential took the relaxation's first steps, and DFT finished it. No distortion of lower symmetry was looked for, except any that an order of spins or orbitals brings, so the crystal may be unstable against one.", "The hull is built from a list of measured and predicted phases of these elements, in the same method. Most of those were relaxed by a learned potential and then loosely by DFT, which in a few left the potential's cell as it was.", "A label such as O1 counts that element's sites, in the structure's order.", "Our list of phases has no other structure of this formula, so none was compared.", "Dy and Tm are calculated as trivalent, with their 4f electrons held in the core, so those moments and levels are left out. Their PAW files are pslibrary's, regenerated with an added f projector that was set by agreement with VASP.", "r²SCAN puts Cu's and Ag's filled d levels too high, so such a compound's gap is typically 0.8 to 1.5 eV too narrow, and can close."], "values": {"formation_energy_eV_per_atom": -2.642, "energy_above_hull_meV_per_atom": 28, "band_gap_eV": 2.93, "gap_is_direct": false, "least_direct_gap_eV": 3.02, "density_g_per_cm3": 7.27, "volume_Å3_per_atom": 14.91, "magnetic_order_without_4f_moments": "none", "dimensions_of_bonding": 3, "is_polar": false, "nearest_neighbours_Å": {"Cu–O": 1.81, "Tm–O": 2.25, "Dy–O": 2.27}, "neighbours": {"Dy": "6 O at 2.27 Å [DyO₆ octahedron, angles 80 to 100°]", "Tm": "6 O at 2.25 Å [TmO₆ octahedron, angles 78 to 102°]", "Cu": "2 O at 1.81 Å (180° apart)", "O1": "1 Cu at 1.81 Å and 3 Dy at 2.27 Å", "O2": "1 Cu at 1.81 Å and 3 Tm at 2.25 Å"}, "shortest_distances_of_other_pairs_Å": {"Tm–Cu": 3.46, "Dy–Dy": 3.49, "Tm–Tm": 3.49, "Cu–Cu": 3.49, "Dy–Cu": 3.49}, "lowest_mixture_of_other_formulas": [{"formula": "Dy15TmO24", "space_group": "C2", "share_of_atoms": 0.333, "formation_energy_eV_per_atom": -3.917, "structure_is_by_analogy": true}, {"formula": "Tm2O3", "space_group": "Ia-3", "share_of_atoms": 0.292, "formation_energy_eV_per_atom": -4.015, "structure_is_from": "the Materials Project"}, {"formula": "CuO", "space_group": "C2/c", "share_of_atoms": 0.25, "formation_energy_eV_per_atom": -0.771, "structure_is_from": "the Materials Project"}, {"formula": "Cu", "share_of_atoms": 0.125}], "energy_above_that_mixture_meV_per_atom": 28}, "structure": {"cell": {"a": 3.487, "c": 11.332}, "sites": [["Dy", "1a", 0, 0, 0], ["Tm", "1b", 0, 0, 0.5], ["Cu", "2d", "1/3", "2/3", 0.252], ["O", "2d", "1/3", "2/3", 0.0923], ["O", "2d", "1/3", "2/3", 0.4118]], "relaxed_in": "r²SCAN", "before_relaxation": {"source": "a calculated one from the Open Quantum Materials Database", "space_group": "P-3m1", "cell": {"a": 3.457, "c": 11.417}, "sites": [["Dy", "1a", 0, 0, 0], ["Tm", "1b", 0, 0, 0.5], ["Cu", "2d", "1/3", "2/3", 0.2519], ["O", "2d", "1/3", "2/3", 0.0933], ["O", "2d", "1/3", "2/3", 0.4105]]}}, "notes_on_the_results": {"notes": ["Through its 6 O, Dy shares edges with 6 Dy. Through its 6 O, Tm shares edges with 6 Tm. That count leaves out Cu.", "The formation energy is relative to hcp Dy (taken without spin, though weak 5d moments would lower that metal by about 20 meV per atom in r²SCAN with 4f frozen), hcp Tm (taken without spin, though weak 5d moments would lower that metal by about 25 meV per atom in r²SCAN with 4f frozen), fcc Cu and O₂ molecules.", "Holding 4f in the core leaves false steps in formation energy from one lanthanide to the next. In our tests against measurement, and relative to La₂O₃, the sesquioxides in plain r²SCAN are bound too weakly by 0.4 eV for each Pr, 0.25 for Nd and 0.1 for Sm, and too strongly by up to 0.1 for Tb to Er and 0.2 for Tm. Gd's and Lu's, with 4f in the valence, are 0.15 and 0.2 too weak on that scale. The steps are smaller in alloys. The energy above the hull mostly cancels these steps. r²SCAN binds monovalent Cu in oxides too weakly against divalent Cu and the metal, by about 0.1 eV for each Cu atom in our test against measurement. So it makes Cu₂O unstable against CuO and Cu, though the real one is stable. A frozen 4f shell overstates the lanthanides' contraction. In our r²SCAN tests against measured cells, insulators' volumes were typically 2% too large with Pr or Nd and 1 to 2% too small with Dy to Tm, against 0.5% too large with Y, La or Lu. Tm's empty 4f level may really lie below the conduction band, and narrow the gap.", "No moments survive from a start with parallel spins.", "The band gap is indirect, from H to Γ. The least direct gap lies at M."]}, "run_times": {"relaxation_and_ground_state": ["The learned potential PET-OMat, first guess at the structure, which DFT may not use (8 atoms): 17 s on 4 vCPUs (Intel Xeon).", "Our DFT code, r²SCAN single point, 2 runs (8 atoms): 8 s (98 k-points, spin-polarised) and 9 s (432 k-points) on 4 vCPUs (Intel Xeon).", "Our DFT code, r²SCAN relaxation (8 atoms, 98 k-points, 5 steps): 8 s on 4 vCPUs (Intel Xeon).", "Our DFT code, r²SCAN single point with band energies, 2 runs (8 atoms, 98 k-points): 6 s (bands at 36 k-points) and 20 s (bands at 70 k-points) on 4 vCPUs (Intel Xeon).", "Together these used 4.5 vCPU-minutes."]}}